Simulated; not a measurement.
{"formula": "Na4Al3Ge3O12I", "space_group": "P-43n", "property": "lattice thermal conductivity", "of": {"temperature_K": 600}, "method": {"name": "the phonons' Boltzmann equation with three-phonon, four-phonon and isotope scattering, and wave-like tunnelling between branches, on forces from r²SCAN", "program": "The DFT code, phono3py 4.13 and FourPhonon 1.3, with our own scripts for the force constants", "known_error": "In our test of r²SCAN near 300 K on 7 crystals with such strongly damped phonons, it was typically a factor of 1.4 from the measured value, and mostly too low."}, "notes": ["The conductivity is a mean over directions, for the perfect lattice as it is at 0 K, whether or not that survives to this temperature.", "The force constants were fitted to the forces in 32 randomly displaced supercells, with Born charges found by perturbation theory with r²SCAN.", "The strongest bonds set the cubic forces' share, which says little of a loosely held atom.", "The carriers' medians are weighted by the heat that each mode carries, and that of the free path needn't be the product of the other two. These medians follow whichever modes still carry the heat, so more scattering can raise them.", "Branches are counted from the lowest at each wavevector.", "The phonons' mesh has 125 wavevectors, and a listed mode's share of the heat is that of all its equivalent wavevectors together. The modes nearest Γ also stand for the longer waves that the mesh misses, so their shares, and those of the lowest frequencies, depend on the mesh. The four-phonon rates are sampled at random, so the lifetime and share of a mode that is scattered mostly that way can be far off.", "Tunnelling between branches is in the conductivity, and is left out of the shares of the heat and of the medians.", "Wavevectors q are in the reciprocal axes of the conventional cell.", "The values leave out spin–orbit coupling.", "The remaining notes are on the crystal's structure and ground state.", "The gap in r²SCAN is typically 20 to 30% too narrow, by our tests.", "With spin–orbit coupling a gap in r²SCAN is usually too narrow, so it needn't be nearer the real one than the gap without."], "caution": "Some of these results are doubtful; see the notes after them.", "values": {"conductivity_W_per_m_K": 1.5, "isotopically_pure_conductivity_W_per_m_K": 1.5, "conductivity_in_100_nm_grains_W_per_m_K": 1.3, "frequency_below_which_heat_is_carried_in_100_nm_grains_cm-1": {"50%": 59, "90%": 188}, "percent_of_heat_by_the_lowest_three_branches_in_100_nm_grains": 47, "lattice_thermal_diffusivity_mm2_per_s": 0.68, "isochoric_heat_capacity_MJ_per_m3_K": 2.23, "heat_carriers": {"median_free_path_nm": 22, "median_speed_km_per_s": 2.2, "median_lifetime_ps": 8.7, "percent_of_heat_capacity_that_carries_half_the_heat": 0.27}, "frequency_below_which_heat_is_carried_cm-1": {"50%": 36, "90%": 137}, "percent_of_heat_by_frequency_cm-1": {"0 to 50": 60, "50 to 100": 25, "100 to 150": 6, "150 to 200": 2, "200 to 250": 1, "250 to 300": 1, "300 to 350": 1, "over 350": 4}, "percent_of_heat_by_branch": {"1": 28, "2": 20, "3": 11, "4": 0, "5": 0, "6": 0, "7 to 138": 40}, "modes_that_carry_the_most_heat": [{"branch": 1, "at": "q = (1/5, 1/5, 0)", "equivalent_wavevectors": 12, "frequency_cm-1": 24, "speed_km_per_s": 2.2, "lifetime_ps": 31, "percent_of_heat": 13.1}, {"branch": 1, "at": "q = (1/5, 0, 0)", "equivalent_wavevectors": 6, "frequency_cm-1": 22, "speed_km_per_s": 2.8, "lifetime_ps": 29, "percent_of_heat": 11.8}, {"branch": 2, "at": "q = (1/5, 0, 0)", "equivalent_wavevectors": 6, "frequency_cm-1": 22, "speed_km_per_s": 2.8, "lifetime_ps": 29, "percent_of_heat": 11.8}, {"branch": 3, "at": "q = (1/5, 0, 0)", "equivalent_wavevectors": 6, "frequency_cm-1": 37, "speed_km_per_s": 4.4, "lifetime_ps": 8.7, "percent_of_heat": 8.7}, {"branch": 2, "at": "q = (1/5, 1/5, 0)", "equivalent_wavevectors": 12, "frequency_cm-1": 30, "speed_km_per_s": 2.0, "lifetime_ps": 15, "percent_of_heat": 5.0}, {"branch": 9, "at": "q = (1/5, 1/5, 0)", "equivalent_wavevectors": 12, "frequency_cm-1": 63, "speed_km_per_s": 3.9, "lifetime_ps": 3.0, "percent_of_heat": 3.9}, {"branch": 14, "at": "q = (2/5, 1/5, 0)", "equivalent_wavevectors": 24, "frequency_cm-1": 88, "speed_km_per_s": 4.2, "lifetime_ps": 0.96, "percent_of_heat": 2.3}, {"branch": 2, "at": "q = (1/5, 1/5, 1/5)", "equivalent_wavevectors": 8, "frequency_cm-1": 31, "speed_km_per_s": 2.0, "lifetime_ps": 11, "percent_of_heat": 2.2}], "heat_capacity_weighted_anharmonic_linewidth_percent_of_frequency": 5.9, "cubic_forces_at_classical_thermal_displacements_percent_of_harmonic": 23, "four_phonon_percent_of_heat_carrying_phonons_scattering": 28, "tunnelling_percent_of_conductivity": 38}, "structure": {"cell": {"a": 9.174}, "sites": [["Na", "8e", 0.193, 0.193, 0.193], ["Al", "6c", 0.25, 0.5, 0], ["Ge", "6d", 0.25, 0, 0.5], ["O", "24i", 0.0641, 0.3542, 0.6464], ["I", "2a", 0, 0, 0]], "relaxed_in": "r²SCAN", "starting_structure": "a measured one from the Crystallography Open Database"}, "ground_state": {"method": "r²SCAN", "program": "dft", "energy_above_hull_meV_per_atom": 0, "magnetic_order": "none"}, "notes_on_the_results": {"notes": ["The conductivity would be 27% higher without four-phonon scattering, and unchanged in the relaxation-time approximation.", "Our own correction for the longest sound waves, which phono3py's mesh samples poorly, gives 13% of the conductivity.", "The grains' walls are taken to scatter every phonon. The conductivity in grains includes 0.57 W/(m K) of tunnelling, which was calculated again with the walls' scattering added to the modes' widths.", "Tunnelling isn't calculated again for the mean values without four-phonon scattering and with one isotope of each element, but is held at 0.57 W/(m K).", "By the fitted force constants, the lowest optical mode at Γ is 39 cm⁻¹, with 87% of its kinetic energy on I and 11% on Na; and the lowest mode of the waves that double the cell, at M, is 30 cm⁻¹, with 72% of its kinetic energy on I and 13% on Na. Under 40 cm⁻¹ the fit can be off by tens of cm⁻¹, and can hide a weak instability. A mode can be low because its atoms are heavy, so these shares needn't show which atom is held most loosely.", "At 600 K its phonons are strongly damped. Heat then also shifts their frequencies, which is left out, and can change the value by a third or more.", "A separate calculation of its harmonic spectrum, by frozen waves, found no imaginary mode at its own wavevectors.", "The remaining notes are on the crystal's structure and ground state.", "The ground state's band edges weren't searched for again with spin–orbit coupling, so its gap with that may be too wide."]}, "run_times": {"this_property": ["Drawing of randomly displaced supercells: 3 s on 4 vCPUs (AMD EPYC).", "r²SCAN single point, 36 runs: from 9 s (138 atoms, 1 k-point) to 86 s (230 atoms, 4 k-points) on 16 vCPUs, summing to 16 min.", "r²SCAN DFPT permittivity and Born charges with their ground state (46 atoms, 3×3×3 k-mesh, further k-points of its own for the field's response): 27 s on 16 vCPUs (AMD EPYC).", "phono3py and FourPhonon, phonon Boltzmann transport with three-phonon scattering and randomly sampled four-phonon processes, after a fit of force constants to given forces (46 atoms, 125 three-phonon q-points): 4.2 min on 16 vCPUs (AMD EPYC).", "Together these used 5.4 vCPU-hours."]}}